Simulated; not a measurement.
{"formula": "ZnTaNbO6", "space_group": "P2_12_12", "property": "refractive index and optical absorption", "method": {"name": "r²SCAN by independent particles, moved to HSE06's gap, without excitons, local fields, phonons or spin–orbit coupling", "program": "dft", "known_error": "In our tests on 54 crystals with direct gaps over 1.2 eV, it missed the refractive index measured below the gap by 3% on average, while Abbe numbers were about a quarter too high, and absorption near the edge was often only half the measured."}, "notes": ["The onsets share the error of HSE06's gap. In our tests on 35 oxides of early transition metals to which it gave over 4 eV, HSE06's gap was always wider than the measured one, mostly an edge of absorption, by 1.0 eV on average.", "Coordinates of k are in the reciprocal axes of the conventional cell.", "The remaining notes are on the crystal's structure and ground state.", "In a wide-gap oxide of Ti, V, Nb, Ta, Mo or W, the gap in r²SCAN is typically 0 to 15% below the measured edge of absorption, by our tests."], "structure": {"cell": {"a": 5.029, "b": 14.191, "c": 5.734}, "sites": [["Zn", "2a", 0, 0, 0.0753], ["Zn", "2b", 0, 0.5, 0.5899], ["Ta", "4c", 0.0059, 0.3392, 0.0727], ["Nb", "4c", 0.0057, 0.1589, 0.566], ["O", "4c", 0.1628, 0.0792, 0.3651], ["O", "4c", 0.1637, 0.4202, 0.8691], ["O", "4c", 0.1652, 0.7437, 0.3739], ["O", "4c", 0.1701, 0.7548, 0.8752], ["O", "4c", 0.1791, 0.096, 0.8525], ["O", "4c", 0.1792, 0.4039, 0.3563]], "relaxed_in": "r²SCAN", "starting_structure": "a guess, made by putting other elements into another crystal's structure, and relaxing or resizing it with learned potentials"}, "values": {"refractive_index_at_long_wavelengths": 2.16, "electronic_permittivity": 4.67, "refractive_index_at_589_nm": 2.21, "refractive_index_at_589_nm_by_polarisation": {"along a": 2.25, "along b": 2.23, "along c": 2.17}, "birefringence_at_long_wavelengths": 0.079, "birefringence_at_589_nm": 0.085, "abbe_number": 31, "onset_of_direct_absorption_at_1_per_μm_eV": 5.13, "onset_above_band_gap_eV": 0.06, "onset_of_direct_absorption_at_10_per_μm_eV": 5.27, "direct_absorption_at_589_nm_per_μm": 0, "efficiency_of_an_ideal_solar_cell_0.5_μm_thick_by_direct_absorption_percent": 0.0}, "ground_state": {"method": "r²SCAN", "program": "dft", "energy_above_hull_meV_per_atom": 0, "magnetic_order": "none"}, "notes_on_the_results": {"notes": ["Every transition is moved up by 1.18 eV, which makes the least direct gap 5.11 eV, as in HSE06. The band gap in HSE06 is 5.08 eV, and without phonons nothing is absorbed between the two.", "The transition across r²SCAN's least direct gap, at a point near k = (0.3, 0, 0.25), is weak: its Kane energy 2|p|²/m is 0.01 eV, as a mean over polarisations (0.03 along a, 0.01 along b and 0.00 along c). The first transition at that point whose mean Kane energy is 1 eV or more lies 0.97 eV higher.", "The polarisations' onsets lie close together: their spread, from where one reaches 1 per μm to where all do, is 0.02 eV.", "Up to 12 eV, the mean ε₂, smoothed by 0.1 eV, has peaks of 7.5 at 6.8 eV and 4.6 at 10.4 eV."]}, "run_times": {"this_property": ["HSE06 single point with band energies (36 atoms, 18 k-points, bands at 9 k-points): 50 s on 16 vCPUs (AMD EPYC).", "r²SCAN single point with independent-particle optics (36 atoms, 48 k-points, 24-point k-mesh for the optics, 283 bands, k·p interpolation between the k-points): 3.8 min on 4 vCPUs (AMD EPYC).", "r²SCAN single point with independent-particle optics (36 atoms, 48 k-points, 1 k-point for the optics, 98 empty bands): 1.8 min on 4 vCPUs (AMD EPYC).", "Together these used 36 vCPU-minutes."]}}